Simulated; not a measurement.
{"formula": "Rb3Pb2PuS6", "space_group": "C2/m", "property": "band gap", "method": {"name": "HSE06, without phonons or spin–orbit coupling", "program": "dft", "known_error": "We have no test on such magnets, and in our tests on four magnetic dioxides of actinides HSE06 missed the measured gap by 0.3 eV on average."}, "notes": ["Whether the gap is direct is judged in the zone of the magnetic cell, which is twice as large as the crystal's primitive cell and folds its bands.", "Spin–orbit coupling, which is left out, splits a partly filled f shell, and may change this gap markedly.", "The remaining notes are on the crystal's structure and ground state.", "A partly filled 5f shell has several states in r²SCAN, and a calculation can end in one that is up to 0.1 eV per atom above the lowest, with another gap and another ranking of the magnetic orders.", "r²SCAN puts the filled 5f levels of plutonium too high and the empty ones too low, so the real gap may be much wider than r²SCAN's.", "r²SCAN+rVV10 can choose the wrong magnetic order, or give one to a crystal that really has none."], "caution": "The crystal's structure or ground state is in some doubt; see the notes after the results.", "values": {"band_gap_eV": 0.6, "gap_type": "indirect", "least_direct_gap_eV": 0.74, "band_gap_with_spin_orbit_eV": null}, "structure": {"cell": {"a": 7.318, "b": 12.615, "c": 7.852, "beta": 107.9}, "sites": [["Rb", "2a", 0, 0, 0], ["Rb", "4g", 0, 0.3222, 0], ["Pb", "4h", 0, 0.1654, 0.5], ["Pu", "2d", 0, 0.5, 0.5], ["S", "4i", 0.268, 0, 0.7015], ["S", "8j", 0.2161, 0.349, 0.6968]], "relaxed_in": "r²SCAN+rVV10", "starting_structure": "a calculated one from the Alexandria database"}, "ground_state": {"method": "r²SCAN+rVV10", "program": "dft", "energy_above_hull_meV_per_atom": 3, "band_gap_eV": 0.33, "band_gap_with_spin_orbit_eV": 0.33, "magnetic_order": "antiferromagnetic"}, "notes_on_the_results": {"notes": ["HSE06 with spin–orbit coupling isn't set up here for magnets. The change that the coupling makes in r²SCAN+rVV10 would leave a gap of 0.60 eV, but what it does to this partly filled shell there needn't hold in HSE06.", "The remaining notes are on the crystal's structure and ground state.", "The ground state's moments on plutonium are the spins alone, without the orbital moments that spin–orbit coupling brings. The real moments on plutonium, and their order, may be quite different, or they may vanish."]}, "run_times": {"this_property": ["HSE06 single point with band energies (24 atoms, 18 k-points, bands at 7 k-points, spin-polarised): 48 min on 32 vCPUs (Intel Xeon).", "PBEsol+U single point, with its SCF unconverged (24 atoms, 4 k-points, spin-polarised): 84 s on 4 vCPUs (Intel Xeon).", "PBEsol+U single point, 2 runs (24 atoms, 4 k-points, spin-polarised): 44 s to 3.6 min each on 4 vCPUs (Intel Xeon).", "PBEsol+U search for the lowest filling of the orbitals (24 atoms, 4 k-points, spin-polarised, light settings): 8.4 min on 4 vCPUs (Intel Xeon).", "HSE06 single point (24 atoms, 18 k-points, spin-polarised): 23 min on 32 vCPUs (Intel Xeon).", "Together these used 39 vCPU-hours."]}}